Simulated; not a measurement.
{"step": "SiCl3F* → SiCl3* + F*", "face": "Mo₅Si₃(110)", "about": "Part of a network of reactions for the thermal atomic layer deposition of Mo5Si3 on itself. The slab was cut from the crystal at rev-vdW-DF2's lattice (a = 9.661, c = 4.905 Å), and is 6.8 Å thick, with its lowest 39% of atoms held and Si outermost. In rev-vdW-DF2 it had the lowest surface energy of 18 endings of 3 low-index faces that aren't polar, each in its smallest cell, at chemical potentials midway between those of the film's equilibria with its two neighbouring solids. In rev-vdW-DF2's tests of this slab with Cl, CO and an adatom, a finer k-mesh than the energies' moved an energy of adsorption by up to 0.01 eV (0.7%), a wider cell (where the site was the same) by 0.010 eV (0.5%), and more held layers by 0.11 eV (5.8%), where the percentages are of those energies' mean size.", "method": "Plane-wave PAW DFT in our DFT code. rev-vdW-DF2 made the structures and vibrations, from starts that learned potentials proposed, and r²SCAN+rVV10, optB88-vdW and RPBE are single points on those structures. optB88-vdW is close kin to rev-vdW-DF2, so their agreement shows little, and RPBE has no dispersion, so it binds large fragments too weakly. A star marks what is adsorbed. Each fragment is alone in its cell on a clean face, where a film that grows is crowded and rough. Energies are electronic, with no zero-point energy unless they say so. The slab is Mo30Si24, with its lowest 21 atoms held, in a cell of 1.01 nm² by 25 Å, with a dipole correction. Its k-mesh is 2×2 shifted for structures and 3×3 for energies, which are extrapolated from a Gaussian smearing of 0.2 eV. Each energy had a search for lower electronic states. rev-vdW-DF2's also tested for a magnet, and the other methods have spin only where it found one. Wavenumbers are with the slab held still, so by the reduced mass the stretch of a bond to one of its atoms is too low, by up to about half where that atom is much the lighter. Reactants and products are each at their lowest found, and apart, from runs that aren't among those timed here. For a metal complex that any cycle doses, a whole silane, H2, O2, O3 and N2O, that is only among the forms in which it lands from the gas. Free molecules and solids were relaxed in rev-vdW-DF2 too, in cells and meshes of their own, and each method has one cutoff for them and the slab. Atoms count as bonded within 1.22 times the sum of their covalent radii plus 0.1 Å, and hollows of different stacking aren't told apart.", "search": "The learned potential PET-MAD began 18 scans and 40 guesses with the bonds half made, and refined the lowest. Another learned potential climbed from 32 copies of the lowest tops. DFT tried 1 of the lowest paths, and a lower one may exist. Moves between sites and conformers are taken to be faster than the step. One calculator jumped between all these structures, which is the likely cause of any warning on its trajectory's energy.", "known_errors": ["Against 15 barriers of small molecules on Ru, Rh, Ir and NiAl, derived from measurements (three are those of functionals that match molecular beams, one of them RPBE), the mean absolute error was 0.41 eV (46% of the mean size) in rev-vdW-DF2, 0.50 (55%) in r²SCAN+rVV10, 0.35 (39%) in optB88-vdW and 0.16 (18%) in RPBE. On average rev-vdW-DF2 put the 7 from the gas 0.56 eV (77%) too low, the 5 splittings on the surface 0.29 eV (31%) too low and the 3 recombinations 0.28 eV (22%) too high. In rev-vdW-DF2, 29 differences between them of over 0.2 eV (0.87 on average) were 58% off, and 86% had the right sign. So rev-vdW-DF2 missed our pass mark (0.2 eV and 25%, with differences under 50% off and 85% right in sign). RPBE met it. Trends between faces are barely tested. No measured case had a halogen, a precursor or a large ligand, or was on Mo or a silicide.", "A random 162 steps were searched again on PET-MAD alone, about three times as hard and from another seed. In rev-vdW-DF2 its top was over 0.1 eV lower (about 14% of a typical barrier) in 24, and that much higher in 11. Only 10 of the lower ones were converged saddles that lead to the products, and those were at most 0.5 eV lower.", "As a test of the program alone, VASP made r²SCAN+rVV10 single points on the same structures for 1099 steps of smaller fragments without spin. Its barriers differed from our DFT code's by a mean 0.004 eV (0.6% of their mean size), and by at most 0.03."], "outcome": "The top is a saddle that was converged on DFT's forces, with a negative curvature along its mode. DFT relaxations from its two sides gave the structures before and after it. Those could stop at 0.05 eV/Å, so either may be a shelf and no true minimum.", "top_above_the_reactants_eV": {"rev-vdW-DF2": 0.84, "r²SCAN+rVV10": 0.91, "optB88-vdW": 0.87, "RPBE": 1.09, "range": "0.25 eV, 27% of their mean size (0.07 eV without RPBE)"}, "top_above_the_free_molecule_eV": {"rev-vdW-DF2": 0.46, "r²SCAN+rVV10": 0.5, "optB88-vdW": 0.38, "RPBE": 1.3, "range": "0.92 eV, 139% of their mean size (0.12 eV without RPBE)", "signs": "agree"}, "reaction_energy_eV": {"rev-vdW-DF2": -0.69, "r²SCAN+rVV10": -0.6, "optB88-vdW": -0.62, "RPBE": -0.18, "range": "0.51 eV, 98% of their mean size (0.09 eV without RPBE)", "signs": "agree"}, "rates": {"about": "By transition-state theory, at kT/h over the highest in free energy of the top and the two sides, with no tunnelling, diffusion or count of equivalent paths. Where two fragments meet, a constant is per site, and is to be multiplied by both coverages. The adsorbate's atoms vibrate harmonically on a rigid slab, with imaginary modes and those under 50 cm⁻¹ raised to that, which understates the entropy of what is loosely bound.", "°C": [200, 300, 400], "forward": {"rev-vdW-DF2_zero_point_change_to_the_top_eV": -0.03, "rev-vdW-DF2_prefactor_over_the_top_at_300_°C_per_s": "8.0e+11", "log10_rate_constant_per_s": {"rev-vdW-DF2": [3.2, 4.8, 5.8], "r²SCAN+rVV10": [2.5, 4.2, 5.4], "optB88-vdW": [2.9, 4.5, 5.6], "RPBE": [0.6, 2.6, 4.0], "range": [2.6, 2.2, 1.8], "range_without_RPBE": [0.7, 0.6, 0.4]}}, "backward": {"rev-vdW-DF2_zero_point_change_to_the_top_eV": 0.0, "rev-vdW-DF2_prefactor_over_the_top_at_300_°C_per_s": "4.1e+12", "log10_rate_constant_per_s": {"rev-vdW-DF2": [-3.8, -0.9, 1.1], "r²SCAN+rVV10": [-3.4, -0.6, 1.3], "optB88-vdW": [-3.2, -0.5, 1.5], "RPBE": [-0.9, 1.4, 3.1], "range": [2.9, 2.3, 2.0], "range_without_RPBE": [0.6, 0.4, 0.4]}}, "from_the_gas": {"about": "Of an ideal gas that is trapped at every collision, and then either leaves or takes this step, on 15 sites a nm².", "collisions_per_site_and_s_at_10_Pa": [6500.0, 5900.0, 5500.0], "log10_chance_per_collision": {"rev-vdW-DF2": [-9.4, -8.4, -7.6], "r²SCAN+rVV10": [-9.8, -8.7, -7.9], "optB88-vdW": [-8.5, -7.7, -7.0], "RPBE": [-18.4, -15.8, -13.9], "range": [9.9, 8.1, 6.9], "range_without_RPBE": [1.3, 1.0, 0.9]}}}, "in_rev-vdW-DF2": {"apart": {"SiCl3F*": "no bond to the slab", "SiCl3*": "Cl to 1 Mo; Si to 1 Mo", "F*": "F to 1 Si"}, "along_the_path": {"before": {"eV_against_the_top_on_the_structures_mesh": -0.75, "parting_F1–Si2_Å": 1.59, "bonded": "no bond to the slab"}, "top": {"eV_against_the_top_on_the_structures_mesh": 0.0, "parting_F1–Si2_Å": 1.71, "bonded": "F to 1 Mo; Si to 1 Si"}, "after": {"eV_against_the_top_on_the_structures_mesh": -0.92, "parting_F1–Si2_Å": 3.87, "bonded": "F to 2 Mo; Si to 1 Si"}}, "at_the_top": {"bonds_to_the_slab_Å": {"F1–Mo(s)": [2.35], "Si2–Si(s)": [2.77]}, "own_bonds_Å": {"F1–Si2": 1.71, "Si2–Cl3": 2.08, "Si2–Cl4": 2.11, "Si2–Cl5": 2.06}, "bader_charge_e": -0.35, "bader_charges_e": {"F1": -0.88, "Si2": 2.66, "Cl3": -0.71, "Cl4": -0.7, "Cl5": -0.72}, "work_function_eV": {"clean": 4.92, "with_it": 5.54}, "d_band_centre_of_the_bonded_atoms_when_clean_eV": -0.32, "largest_move_of_a_slab_atom_Å": 0.08, "wavenumbers_cm-1": "75i 24 26 43 67 99 145 172 206 226 312 387 474 536 605", "structure_Å": "F1 0.00 0.00 1.37; Si2 1.20 0.49 2.48; Cl3 -0.20 0.60 4.02; Cl4 2.35 2.16 3.08; Cl5 2.29 -1.23 2.81; Mo(s) 0.11 0.35 -0.95; Si(s) 2.45 1.03 0.07"}}, "notes": ["SiCl3F* is taken as it lands from the gas, with no full bond from its Si to the slab. A form with one may be much lower, and may be the one in which it lands on another face.", "In RPBE the reactant lies above the free molecule at this structure, so that method's rates here mean little."], "run_times": ["a search for a fragment's poses with the learned potential PET-MAD (59 atoms): 425 s on 16 vCPUs (AMD EPYC).", "a search for a step's saddles with the learned potential PET-MAD (59 atoms): 845 s on 16 vCPUs (Intel Xeon).", "rev-vdW-DF2 search for a saddle and its ends in our DFT code, with the learned potential PET-MAD choosing the steps, 2 runs (59 atoms): 526 to 715 s each on 16 vCPUs (AMD EPYC, Intel Xeon).", "rev-vdW-DF2 relaxation of a slab in our DFT code (54 atoms): 20 s on 16 vCPUs (AMD EPYC).", "rev-vdW-DF2 single point on a slab in our DFT code, with a search for lower electronic states, 3 runs (54 to 59 atoms): 17 to 175 s each on 16 vCPUs (AMD EPYC, Intel Xeon).", "r²SCAN+rVV10 single point on a slab in our DFT code, with a search for lower electronic states, 2 runs (54 to 59 atoms): 51 to 151 s each on 16 vCPUs (AMD EPYC, Intel Xeon).", "optB88-vdW single point on a slab in our DFT code, with a search for lower electronic states, 2 runs (54 to 59 atoms): 41 to 110 s each on 16 vCPUs (Intel Xeon).", "RPBE single point on a slab in our DFT code, with a search for lower electronic states, 2 runs (54 to 59 atoms): 25 to 41 s each on 16 vCPUs (Intel Xeon).", "searches for saddles and their ends with a learned potential, and not DFT (59 atoms): 29 s on one shared H100.", "rev-vdW-DF2 force constants of an adsorbate by finite differences in our DFT code (59 atoms): 365 s on 16 vCPUs (Intel Xeon)."]}